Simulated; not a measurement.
{"formula": "CuAu2Zn3", "space_group": "Cmmm", "property": "electric field gradients and quadrupole couplings", "method": {"name": "r²SCAN", "program": "dft", "known_error": "These runs use's own PAW data, which differ from the ground state's."}, "notes": ["The gradients are for atoms at rest. Vzz is the tensor's principal value of largest size. A coupling is the size of eQVzz/h, for the isotope's tabulated quadrupole moment Q (Stone, IAEA, INDC(NDS)-0833, 2021). A site's number counts its element's sites in the structure's order.", "Spin–orbit coupling is left out, which can move the gradients at and beside Au. In our tests it moved some heavy elements' by next to nothing, and Bi's in Bi₂Se₃ by over half."], "caution": "Some of these results are doubtful; see the notes after them.", "structure": {"cell": {"a": 4.058, "b": 12.234, "c": 3.54}, "sites": [["Cu", "2a", 0, 0, 0], ["Au", "4i", 0, 0.3381, 0], ["Zn", "2c", 0.5, 0, 0.5], ["Zn", "4j", 0, 0.1589, 0.5]], "relaxed_in": "r²SCAN", "starting_structure": "a calculated one from the Alexandria database"}, "values": {"sites": {"Cu": {"Vzz_1e21_V_per_m2": 1.63, "asymmetry": 0.12, "isotope": "63Cu", "quadrupole_coupling_size_MHz": 8.67, "highest_NQR_line_MHz": 4.35}, "Au": {"Vzz_1e21_V_per_m2": 7.74, "asymmetry": 0.04, "Vzz_axis": "along c", "isotope": "197Au", "quadrupole_coupling_size_MHz": 102, "highest_NQR_line_MHz": 51.2}, "Zn1": {"Vzz_1e21_V_per_m2": 1.45, "asymmetry": 0.87, "isotope": "67Zn", "quadrupole_coupling_size_MHz": 4.29, "highest_NQR_line_MHz": 1.16}, "Zn2": {"Vzz_1e21_V_per_m2": 1.3, "asymmetry": 0.26, "isotope": "67Zn", "quadrupole_coupling_size_MHz": 3.85, "highest_NQR_line_MHz": 1.14}}}, "ground_state": {"method": "r²SCAN", "program": "dft", "energy_above_hull_meV_per_atom": 16, "magnetic_order": "none"}, "notes_on_the_results": {"notes": ["At Au, a coarser mesh of k-points changes the gradient by 7%.", "By Löwdin's projections in the DFT code, Au's d orbitals hold 9.77 electrons, and dxy + dx²−y² − (dxz + dyz)/2 − dz² is 0.00, with z along the axis of Vzz. These counts move charge from anions to cations, so they compare only between sites with like neighbours, and to about 0.03 electron. A positive imbalance makes Vzz more positive, but uneven p orbitals, which aren't counted, often outweigh it.", "The gradient at Au is less sure than the known error says. Those of linear gold(I) were 11 to 38% too small, and those of square-planar gold(III) up to 1.9 mm/s off, most of all where the measured one is near zero.", "At Cu, Zn1 and Zn2, a coarser mesh of k-points may change the gradient by up to a quarter, or by 0.04 × 10²¹ V/m² where it is small.", "Where the asymmetry is near 1, Vzz's sign and axis say little."]}, "run_times": {"this_property": ["r²SCAN single point with electric field gradients (6 atoms, 4,500 k-points): 88 s on 4 vCPUs (Intel Xeon).", "r²SCAN single point with electric field gradients on a coarser k-mesh as a check (6 atoms, 2,112 k-points): 65 s on 4 vCPUs (Intel Xeon).", "r²SCAN single point (6 atoms, 972 k-points): 26 s on 4 vCPUs (AMD EPYC).", "Together these used 12 vCPU-minutes."]}}